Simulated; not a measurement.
{"series": "Knocking atoms off bare monoclinic HfO₂(-111), then modified (O replaced by 2 Br: 1 in the cell, or 0.8 per nm²), along the normal", "what_changes": "the kicked atoms", "about": "These values are gathered from the members' own records, and the series may have further members that aren't given here. A pair of members is compared in the methods that have both. The methods disagree on it if two put it in opposite orders, each by more than any stated margin, and it's otherwise too close to tell if one is within that margin. Signs are counted likewise. A percentage is null where the mean size is within the margin. Agreement between methods doesn't show that they're right.", "quantities": [{"quantity": "the least kick that takes it off, in eV", "methods_and_checks": ["Molecular dynamics in r²SCAN in VASP, on few k-points, with each threshold found to within 3%. Where surfaces are compared, each has one site, chosen for its few bonds to the host, and beside a foreign atom if any is. It needn't be the easiest site. A group's atoms all get the same velocity, and the threshold for a recoil of just one of them could be quite different. A sample was searched again in other functionals. Three thresholds in r²SCAN were checked against electron-beam damage. A threshold's largest part is the energy to free an atom, which was checked by 24 elements' cohesive energies, without zero-point or spin–orbit terms. In r²SCAN those are a mean of 0.36 eV (6%) off, and the differences between elements 0.51 eV (25%), of which 94% have the right sign. The three thresholds meet the marks that were set beforehand, and those differences miss theirs, of 20%. Neither check has a surface of this sort, so it's unchecked."], "members": [{"member": "Br from atom 108, with 2 bonds to Hf", "note": "Its own record lists doubts.", "r²SCAN": 5.86}, {"member": "HfBr from atom 82, with 7 bonds to Hf and O", "note": "HfBrO₂ leaves. Its own record lists doubts.", "r²SCAN": 19.8, "PBEsol": 18.7, "RPBE": 16.8}, {"member": "HfBr from atom 96, with 7 bonds to Br, Hf and O", "note": "HfBr₂O leaves. Its own record lists doubts.", "r²SCAN": 20.4}, {"member": "HfBr₂ from atom 96, with 8 bonds to Hf and O", "note": "HfBr₂O leaves. After a weaker kick it comes back while moving fast sideways, and might then bounce off. Its own record lists doubts.", "r²SCAN": 17.4}]}, {"quantity": "the frozen removal energy, in eV", "methods_and_checks": ["In VASP, on few k-points. The energy to take the kicked atoms far away with every atom frozen, theirs and the slab's, as single points on the r²SCAN structure. The slab and the free atoms are each neutral, and each the lowest that a few starting spins led to. The other methods start from r²SCAN's electronic states, and only rVV10 has long-range dispersion. Nothing relaxes, so it's more than a desorption energy. It can't be measured."], "members": [{"member": "Br from atom 108, with 2 bonds to Hf", "note": "Its own record lists doubts.", "r²SCAN": 5.16, "r²SCAN+rVV10": 5.32, "PBEsol": 5.21, "RPBE": 4.52, "HSE06": 5.0}, {"member": "HfBr from atom 82, with 7 bonds to Hf and O", "note": "Its own record lists doubts.", "r²SCAN": 21.65, "r²SCAN+rVV10": 22.17, "PBEsol": 21.51, "RPBE": 18.83, "HSE06": 21.68}, {"member": "HfBr from atom 96, with 7 bonds to Br, Hf and O", "note": "Its own record lists doubts.", "r²SCAN": 21.14, "r²SCAN+rVV10": 21.64, "PBEsol": 20.79, "RPBE": 18.38, "HSE06": 21.23}, {"member": "HfBr₂ from atom 96, with 8 bonds to Hf and O", "note": "Its own record lists doubts.", "r²SCAN": 19.48, "r²SCAN+rVV10": 20.12, "PBEsol": 19.12, "RPBE": 16.42, "HSE06": 19.5}], "agreement": {"margin": 0.1, "all methods": {"on_each_member's_sign": {"agree": 4, "disagree": 0}, "on_each_pair's_order": {"agree": 6, "disagree": 0}}, "r²SCAN+rVV10 against r²SCAN": {"on_each_member's_sign": {"agree": 4, "disagree": 0}, "on_each_pair's_order": {"agree": 6, "disagree": 0}, "mean_difference": 0.455, "mean_absolute_difference_as_percent_of_the_mean_size": 2.7, "mean_absolute_difference_in_changes_between_members_as_percent_of_their_mean_size": 2.9}, "PBEsol against r²SCAN": {"on_each_member's_sign": {"agree": 4, "disagree": 0}, "on_each_pair's_order": {"agree": 6, "disagree": 0}, "mean_difference": -0.2, "mean_absolute_difference_as_percent_of_the_mean_size": 1.3, "mean_absolute_difference_in_changes_between_members_as_percent_of_their_mean_size": 2.8}, "RPBE against r²SCAN": {"on_each_member's_sign": {"agree": 4, "disagree": 0}, "on_each_pair's_order": {"agree": 6, "disagree": 0}, "mean_difference": -2.32, "mean_absolute_difference_as_percent_of_the_mean_size": 13.8, "mean_absolute_difference_in_changes_between_members_as_percent_of_their_mean_size": 14.3}, "HSE06 against r²SCAN": {"on_each_member's_sign": {"agree": 4, "disagree": 0}, "on_each_pair's_order": {"agree": 6, "disagree": 0}, "mean_difference": -0.005, "mean_absolute_difference_as_percent_of_the_mean_size": 0.4, "mean_absolute_difference_in_changes_between_members_as_percent_of_their_mean_size": 1.5}}}]}